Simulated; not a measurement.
{"formula": "Fe(AsF3)2(AsF6)2", "space_group": "P2_1/c", "property": "effective masses", "method": {"name": "r²SCAN+U+rVV10 without spin–orbit coupling or phonons, as the bare bands' conductivity masses, averaged over each edge's carriers at 300 K", "program": "The DFT code and BoltzTraP2 26.3.1"}, "notes": ["A carrier's mass is the harmonic mean over directions.", "The distance to the next band is the least at one k-point, among the states within 0.1 eV of the edge.", "A density-of-states mass is that of one band with both spins which would hold as many carriers.", "Spin–orbit coupling splits a degenerate valence top, and can make the holes' density-of-states mass lighter.", "The moments are held in their order, which a real crystal may have lost at 300 K. Another order, even of nearly the same energy, can halve or double a heavy mass.", "Values are capped at 50 mₑ. A heavier mass is only rough, and the interpolation's noise can make it far too light.", "These masses can depend strongly on the U, and with the same U two codes differed by a quarter in one of our tests. Real carriers in such a crystal may hop as small polarons, which are left out.", "Coordinates of k are in the reciprocal axes of the conventional cell.", "The remaining notes are on the crystal's structure and ground state.", "In our tests on five chlorides and bromides, the gap in r²SCAN with a U was up to 1.5 eV too narrow. We have tested no fluoride, whose gap may be several eV too narrow.", "r²SCAN+U+rVV10 can choose the wrong magnetic order, or give one to a crystal that really has none."], "caution": "Some of these results are doubtful; see the notes after them.", "structure": {"cell": {"a": 7.181, "b": 12.197, "c": 9.791, "beta": 133.18}, "sites": [["Fe", "2a", 0, 0, 0], ["As", "2b", 0.5, 0, 0], ["As", "2d", 0.5, 0, 0.5], ["As", "4e", 0.0916, 0.2064, 0.5298], ["F", "4e", 0.0496, 0.7515, 0.6902], ["F", "4e", 0.0353, 0.1593, 0.0791], ["F", "4e", 0.2086, 0.0424, 0.9334], ["F", "4e", 0.2133, 0.0452, 0.4257], ["F", "4e", 0.337, 0.5431, 0.7681], ["F", "4e", 0.3284, 0.5437, 0.2741], ["F", "4e", 0.393, 0.2446, 0.6326], ["F", "4e", 0.4508, 0.6261, 0.0467], ["F", "4e", 0.5264, 0.1273, 0.9399]], "relaxed_in": "r²SCAN+U+rVV10 (U = 2.5 eV on Fe)", "starting_structure": "a calculated one from the Materials Project"}, "values": {"electron_mass_mₑ": 5.1, "electron_masses_by_direction_mₑ": {"at 7° from the normal to the ab plane": 3.5, "along b": 5.9, "at 7° from a": 7.5}, "electron_mass_within_layers_mₑ": 4.7, "electron_density_of_states_mass_mₑ": 2.6, "effective_density_of_conduction_states_at_300_K_per_cm3": 1.1e+20, "conduction_bottom_at": "Γ", "distance_to_the_next_conduction_band_of_its_spin_eV": 0.0, "distance_to_the_conduction_bottom_of_the_other_spin_eV": 0.18, "hole_mass_mₑ": "over 50", "hole_masses_by_direction_mₑ": {"at 17° from a": "over 50", "at 17° from the normal to the ab plane": "over 50", "along b": "over 50"}, "hole_mass_within_layers_mₑ": "over 50", "hole_density_of_states_mass_mₑ": 22, "effective_density_of_valence_states_at_300_K_per_cm3": 2.7e+21, "valence_top_at": "zone-boundary point k = (0, 0, 0.5)", "distance_to_the_next_valence_band_of_its_spin_eV": 0.0, "distance_to_the_valence_top_of_the_other_spin_eV": 1.85}, "ground_state": {"method": "r²SCAN+U+rVV10", "program": "dft", "energy_above_hull_meV_per_atom": 4, "magnetic_order": "ferromagnetic", "kind_of_order_is_decided_in_this_method": false}, "notes_on_the_results": {"notes": ["The valence band comes within 0.02 eV of its top at Γ too.", "Holes, whose edge lies at the zone-boundary point k = (0, 0, 0.5): 980 mₑ at 17° from a, 1600 at 17° from the normal to the ab plane and 6300 along b, with a harmonic mean of 1600. Within the layers the mass runs from 980 mₑ at 17° from a to 1600 at 17° from the normal to the ab plane, with a harmonic mean of 1200. Their band comes within 0.02 eV of that edge at Γ, where the gap counts as direct. Their density-of-states mass, that of one band with both spins which would hold as many carriers as all their valleys do, is 22.5 mₑ. Two bands of one spin meet at the edge. The other spin's edge lies about 1.85 eV lower.", "The remaining notes are on the crystal's structure and ground state.", "The magnetic order is undecided, since the lowest states are too close to rank with confidence. The spins lie 7.2 Å or more apart and hardly couple, so they would be paramagnetic at all but the lowest temperatures.", "The gap depends on the order: in r²SCAN+U+rVV10 and on the same k-points, another state, with opposed spins and no net moment, has a gap that is 0.07 eV wider."], "on_the_method": {"known_error": "We have no test on magnets or on bands as narrow as its electrons' and holes', whose masses depend strongly on the functional and the U, and whose real carriers often hop as small polarons."}}, "run_times": {"this_property": ["r²SCAN+U+rVV10 single point with band energies, 8 runs (46 atoms, 72 k-points, spin-polarised): from 47 s (bands at 1 k-point) to 4.1 min (bands at 160 k-points) on 16 vCPUs (AMD EPYC), summing to 20 min.", "BoltzTraP2, band interpolation and Boltzmann transport (46 atoms, 10 bands, 203 irreducible k-points): 3 s on 4 vCPUs (AMD EPYC).", "Together these used 5.3 vCPU-hours."]}}